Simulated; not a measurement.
{"formula": "Ag2CuPdBr6", "space_group": "P1", "property": "refractive index and optical absorption", "method": {"name": "r²SCAN+rVV10 by independent particles, moved to HSE06's gap, without excitons, local fields, phonons or spin–orbit coupling", "program": "dft", "known_error": "We have no test on magnets, and in our tests on 54 other crystals with direct gaps over 1.2 eV, it missed the refractive index measured below the gap by 3% on average."}, "notes": ["The onsets share the error of HSE06's gap. In our tests on 44 magnetic insulators of 3d metals, HSE06 missed the measured gap, mostly an edge of absorption, by 0.7 eV on average, and was usually too wide.", "The remaining notes are on the crystal's structure and ground state.", "r²SCAN binds monovalent Cu in halides too weakly against divalent Cu and the metal, by 0.3 to 0.5 eV for each Cu atom in our tests against measurement. So it makes the real CuCl, CuBr and CuI unstable, and halides with less Cu too stable.", "Without a U, the gap in r²SCAN+rVV10 of a compound with moments on an open d shell can be several times too narrow.", "r²SCAN+rVV10 can choose the wrong magnetic order, or give one to a crystal that really has none."], "caution": "Some of these results are doubtful; see the notes after them.", "values": {"refractive_index_at_long_wavelengths": 2.57, "electronic_permittivity": 6.6, "refractive_index_at_589_nm": 2.84, "refractive_index_at_589_nm_by_polarisation": {"at 23° from b": 2.01, "at 41° from c": 2.65, "at 49° from c": 3.69}, "birefringence_at_long_wavelengths": 0.473, "birefringence_at_589_nm": 1.676, "abbe_number": null, "onset_of_direct_absorption_at_1_per_μm_eV": 1.44, "onset_above_band_gap_eV": 0.03, "onset_of_direct_absorption_at_10_per_μm_eV": 1.52, "direct_absorption_at_589_nm_per_μm": 10, "efficiency_of_an_ideal_solar_cell_0.5_μm_thick_by_direct_absorption_percent": 31.8}, "structure": {"cell": {"a": 6.43, "b": 6.75, "c": 7.292, "alpha": 86.42, "beta": 68.86, "gamma": 61.61}, "sites": [["Ag", "1a", 0, 0, 0], ["Ag", "1a", 0.3989, 0.392, 0.504], ["Cu", "1a", 0.7945, 0.7185, 0.5194], ["Pd", "1a", 0.2941, 0.2074, 0.0337], ["Br", "1a", 0.023, 0.3846, 0.8395], ["Br", "1a", 0.1664, 0.7269, 0.2984], ["Br", "1a", 0.4321, 0.6859, 0.7288], ["Br", "1a", 0.5523, 0.0324, 0.2386], ["Br", "1a", 0.6929, 0.0441, 0.735], ["Br", "1a", 0.9055, 0.366, 0.3328]], "relaxed_in": "r²SCAN+rVV10", "starting_structure": "a calculated one from the Alexandria database"}, "ground_state": {"method": "r²SCAN+rVV10", "program": "dft", "energy_above_hull_meV_per_atom": 47, "magnetic_order": "antiferromagnetic", "kind_of_order_is_decided_in_this_method": false}, "notes_on_the_results": {"notes": ["Every transition is moved up by 0.93 eV, which makes the least direct gap 1.44 eV, as in HSE06. The band gap in HSE06 is 1.41 eV, and without phonons nothing is absorbed between the two.", "The transition across r²SCAN+rVV10's least direct gap is weak: its Kane energy 2|p|²/m is 0.02 eV, as a mean over polarisations. No transition at that point up to 3.0 eV higher has a mean Kane energy of 1 eV. But absorption is strong just above that gap, so the transition across the least direct gap doesn't describe the edge.", "Up to 8 eV, the mean ε₂, smoothed by 0.1 eV, has peaks of 3.4 at 1.6 eV, 5.7 at 2.5 eV, 4.4 at 3.6 eV and 2.9 at 5.3 eV.", "Light of 589 nm lies above the direct gap, so the index there is the real part of a complex one, which we haven't tested and which can change fast with the wavelength. The mean index rises by 0.0096 from 656 to 486 nm, for an Abbe number of 194.4, which doesn't count, since the crystal absorbs at or near those wavelengths.", "Sunlight (AM1.5G) offers 32.5 mA/cm² above the band gap of 1.41 eV, of which a film 500 nm thick on a mirror, with no reflection at its front, absorbs 31.1. With only the radiative loss of a perfect absorber with that gap, a film's efficiency would be 31.8%. That is as uncertain as the absorption near the edge.", "The shift exceeds the gap that it corrects, so the strength of the absorption near the edge is uncertain. Where that absorption is strong, the index is uncertain too, even at long wavelengths. In a magnet one shift for all transitions is crude, and those within an ion's own shell, which colour many such crystals, are missing.", "The remaining notes are on the crystal's structure and ground state.", "The crystal's relaxation moved far from the starting structure.", "The magnetic order is undecided, since the lowest states are too close to rank with confidence.", "The gap depends on the order: in r²SCAN+rVV10 and on the same k-points, another state, with a net moment of 1.0 μB per formula unit, has a gap that is 0.08 eV narrower."]}, "run_times": {"this_property": ["HSE06 single point with band energies (20 atoms, 18 k-points, bands at 11 k-points, spin-polarised): 2.0 min on 32 vCPUs (Intel Xeon).", "r²SCAN+rVV10 single point with independent-particle optics (20 atoms, 90 k-points, 220 bands, k·p interpolation between the k-points, spin-polarised): 2.7 min on 16 vCPUs (AMD EPYC).", "r²SCAN+rVV10 single point with independent-particle optics (20 atoms, 90 k-points, 1 k-point for the optics, 41 empty bands, spin-polarised): 86 s on 16 vCPUs (AMD EPYC).", "Together these used 2.2 vCPU-hours."]}}